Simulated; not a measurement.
{"formula": "CaAg2F8", "space_group": "I422", "property": "infrared spectrum", "method": {"name": "r²SCAN, from the harmonic vibrations at Γ and the Born charges", "program": "dft", "known_error": "In our tests of r²SCAN on 200 measured infrared and Raman lines of 41 crystals, half of the frequencies were within 1.6% and nine in ten within 7%, soft ones worst, but no intensity was compared with a measurement."}, "notes": ["By symmetry, the optical modes are 3A1 + 4B1 + 3B2, seen in Raman spectra alone; 4A2, seen in infrared spectra alone; and 8E, seen in both Raman and infrared spectra.", "Only a few kinds of bond are examined in naming a mode's motion, so it may also stretch others.", "The lines are at their harmonic, transverse frequencies. Stability away from Γ wasn't calculated. Intensities are areas, averaged over directions and for a mole of the formula as it's written. A relative one has the largest as 100, and is null where symmetry forbids the line. Brackets give the direction of the field that is absorbed. Only the main shares of the kinetic energy are given.", "The remaining notes are on the crystal's structure and ground state.", "In our tests on oxides and fluorides of Cu or Ag that is beyond divalent, the gap in r²SCAN was typically 45 to 65% narrower than HSE06's, which may itself be too wide."], "caution": "The crystal's structure or ground state is in some doubt; see the notes after the results.", "structure": {"cell": {"a": 5.5, "c": 10.569}, "sites": [["Ag", "4d", 0, 0.5, 0.25], ["Ca", "2a", 0, 0, 0], ["F", "16k", 0.1873, 0.3293, 0.6243]], "relaxed_in": "r²SCAN", "starting_structure": "a calculated one from the Open Quantum Materials Database"}, "values": {"infrared_active_lines": 12, "strongest_line_cm-1": 572, "its_intensity_km_per_mol": 663, "total_intensity_km_per_mol": 2215, "highest_polar_longitudinal_frequency_cm-1": 626, "lines": [{"frequency_cm-1": 48, "symmetry": "B1", "relative_intensity": null, "raman_active": true, "kinetic_energy": "Ag 51%, F 49%", "motion": "shifts AgF₄ groups"}, {"frequency_cm-1": 82, "symmetry": "E (⊥ c)", "relative_intensity": 0, "raman_active": true, "kinetic_energy": "F 98%", "motion": "turns AgF₄ groups"}, {"frequency_cm-1": 118, "symmetry": "E (⊥ c)", "relative_intensity": 8, "raman_active": true, "kinetic_energy": "Ag 75%, F 24%", "motion": "shifts AgF₄ groups"}, {"frequency_cm-1": 149, "symmetry": "B1", "relative_intensity": null, "raman_active": true, "kinetic_energy": "F 89%", "motion": "turns AgF₄ groups"}, {"frequency_cm-1": 175, "symmetry": "E (⊥ c)", "relative_intensity": 2, "raman_active": true, "kinetic_energy": "F 80%", "motion": "turns AgF₄ groups"}, {"frequency_cm-1": 185, "symmetry": "A2 (∥ c)", "relative_intensity": 11, "raman_active": false, "kinetic_energy": "F 53%, Ca 44%"}, {"frequency_cm-1": 194, "symmetry": "E (⊥ c)", "relative_intensity": 11, "raman_active": true, "kinetic_energy": "Ca 52%, F 33%, Ag 15%"}, {"frequency_cm-1": 197, "symmetry": "B2", "relative_intensity": null, "raman_active": true, "kinetic_energy": "F 100%", "motion": "bends AgF₄ groups"}, {"frequency_cm-1": 218, "symmetry": "A2 (∥ c)", "relative_intensity": 1, "raman_active": false, "kinetic_energy": "F 88%", "motion": "bends AgF₄ groups"}, {"frequency_cm-1": 235, "symmetry": "A1", "relative_intensity": null, "raman_active": true, "kinetic_energy": "F 100%", "motion": "bends AgF₄ groups"}, {"frequency_cm-1": 247, "symmetry": "B2", "relative_intensity": null, "raman_active": true, "kinetic_energy": "F 100%", "motion": "bends AgF₄ groups"}, {"frequency_cm-1": 254, "symmetry": "E (⊥ c)", "relative_intensity": 25, "raman_active": true, "kinetic_energy": "F 81%", "motion": "bends AgF₄ groups"}, {"frequency_cm-1": 261, "symmetry": "A2 (∥ c)", "relative_intensity": 41, "raman_active": false, "kinetic_energy": "F 51%, Ca 46%"}, {"frequency_cm-1": 263, "symmetry": "B1", "relative_intensity": null, "raman_active": true, "kinetic_energy": "F 87%", "motion": "bends AgF₄ groups"}, {"frequency_cm-1": 280, "symmetry": "A1", "relative_intensity": null, "raman_active": true, "kinetic_energy": "F 100%", "motion": "bends AgF₄ groups"}, {"frequency_cm-1": 285, "symmetry": "E (⊥ c)", "relative_intensity": 55, "raman_active": true, "kinetic_energy": "F 74%, Ca 21%", "motion": "bends AgF₄ groups"}, {"frequency_cm-1": 482, "symmetry": "E (⊥ c)", "relative_intensity": 4, "raman_active": true, "kinetic_energy": "F 100%", "motion": "stretches Ag–F antisymmetrically"}, {"frequency_cm-1": 528, "symmetry": "A1", "relative_intensity": null, "raman_active": true, "kinetic_energy": "F 100%", "motion": "stretches Ag–F symmetrically"}, {"frequency_cm-1": 535, "symmetry": "B2", "relative_intensity": null, "raman_active": true, "kinetic_energy": "F 100%", "motion": "stretches Ag–F symmetrically"}, {"frequency_cm-1": 568, "symmetry": "B1", "relative_intensity": null, "raman_active": true, "kinetic_energy": "F 74%, Ag 26%", "motion": "stretches Ag–F antisymmetrically"}, {"frequency_cm-1": 572, "symmetry": "E (⊥ c)", "relative_intensity": 100, "raman_active": true, "kinetic_energy": "F 72%, Ag 28%", "motion": "stretches Ag–F antisymmetrically"}, {"frequency_cm-1": 576, "symmetry": "A2 (∥ c)", "relative_intensity": 75, "raman_active": false, "kinetic_energy": "F 70%, Ag 30%", "motion": "stretches Ag–F antisymmetrically"}]}, "ground_state": {"method": "r²SCAN", "program": "dft", "energy_above_hull_meV_per_atom": 6, "magnetic_order": "none"}, "notes_on_the_results": {"notes": ["The Born charges, as means over directions and each element's atoms, are 2.25 for Ag, 2.76 for Ca and −0.91 for F. A line's dipole needn't follow from the mean Born charges, since their principal values run from 1.86 to 2.73 for Ag and from −1.65 to −0.45 for F.", "The remaining notes are on the crystal's structure and ground state.", "The crystal lies 6 meV per atom above another structure of this formula, one built by analogy with a form of HgAu₂F₈, in space group P4/mcc."]}, "run_times": {"this_property": ["r²SCAN DFPT Γ-point phonons, permittivity and Born charges with their ground state (11 atoms, 5×5×5 k-mesh, further k-points of its own for the field's response): 24 s on 16 vCPUs (AMD EPYC)."]}}